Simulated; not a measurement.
{"title": "Solution and diffusion of C in amorphous Ti₃₅Al₁₅N₅₀", "host": "amorphous Ti₃₅Al₁₅N₅₀", "guest": "C", "method": "Plane-wave PAW DFT in VASP 6.6.1, as means over periodic cells of 100 to 120 atoms that learned potentials quenched. The learned potential PET-MAD-S 1.6 mapped the guest's sites and hops. r²SCAN chose among them, and relaxed the lowest site and the highest saddle. PBEsol and RPBE are single points on those structures, scaled to their own volumes of the host, and may themselves prefer others. The searches, relaxations and vibrations used 400 eV, the k-point (¼, ¼, ¼), Gaussian smearing of 0.15 eV and, for most elements, cheaper PAW files. The final single points used 500 eV, a shifted 2×2×2 mesh and smearing of 0.1 eV, extrapolated to none, with the files C_GW_new, N_GW_new, Al, Ti_sv. Atoms were moved without spin. r²SCAN's final run was repeated from starting moments for the glass alone, and for another structure if that or a rough test of its own gained over 0.01 eV. The lower counts, and the other methods have no spin. r²SCAN favours moments, so a few μB in a cell needn't mean that the real glass is magnetic. The potential's own forces on the glass alone were subtracted from it, and we added weak springs against the glass's rearrangements, which it puts too low. Sites and tops were ranked by DFT's single points, less the potential's estimate of their further relaxation, and it also chose the steps of DFT's relaxations. The highest saddle was converged on DFT's forces, has a negative curvature along its mode, and was relaxed to both sides. The energies of the other sites and tops are r²SCAN's single points at structures that the potential relaxed, and so are too high, and can lie over the converged saddle. The chain's neighbours and jumps are all the potential's, and its sample of places is spread evenly over the potential's ranking.", "lab_check": "This sort of case hasn't been checked against measurements. For H in metallic glasses, the same calculation mostly gave barriers that were too high, by 30 to 80%, and too low a D.", "known_errors": "Six cells with H, O or F were repeated in r²SCAN in four ways: on a 3×3×3 mesh, at 600 eV with more exact PAW files, relaxed on the final settings, and in a second program (our DFT code). The activation energy of diffusion moved by at most 0.08 eV or 6%, and the solution energy by at most 0.03 eV or 14% for H, and 0.11 eV or 3% for O and F. The search can err by more. A harder map, from another seed, changed neither energy in three cells with H. In six with O or F it left the solution energy alone, and changed the activation energy by −7 to +3%, or once by −13% through a fall of the glass's own. In three with Cl it moved the solution energy by −0.9 to +0.2 eV (up to 70%), and the activation energy by −8 to +39%. Relaxing four more sites in DFT gave a lower total energy in 2 of 12 cells with O or F, by 8 and 24% of the activation energy, perhaps through falls of the glass's own. No other guest had these tests. They came before a further search, with the guest in each host atom's place, which a cell names if it had it. Between the cells of one glass, the activation energy of diffusion has a standard deviation of about 15%. The solution energy's is 0.06 eV for H in alloys and 0.2 eV in nitrides and carbides (of a typical 0.4 eV), 0.2 to 0.3 eV for N, O and F (about 10%), 0.3 to 0.4 eV for B, C and Cl (35 to 50%), and 0.2, 0.45 and 0.7 eV for He, S and Ar (about 20%). Br's is 0.7 eV, as large as its typical value. A smaller difference between two hosts may be chance.", "the_host": {"cells": "3 periodic cells with no surface, chosen from four or five for a low energy and no strong Bragg peak, though so small a cell can be partly ordered or demixed. Learned potentials quenched them from the melt (NEP89, under 1 GPa, at about 400 K/ps; PET-MAD-S 1.6 at about 200 K/ps), with springs to keep hot anions from pairing. The learned PET-MAD-S 1.6 annealed each briefly and kept whichever of 430 or more local disturbances, swaps of unlike atoms among them, lowered it, and r²SCAN relaxed it to about zero stress, in our DFT code, which also gave its density and modulus. Such a glass can still settle further, and a deposited film can be more porous, less pure or crystalline.", "atoms_in_a_cell": {"Al": 18, "N": 60, "Ti": 42}, "density_g_cm3": 4.16, "rough_bulk_modulus_GPa": 170}, "definitions": "The guest is one added, neutral atom in a cell of fixed size. No atom is taken out, so a slow reaction with the film could end lower. Its solution energy is that of the lowest site found, over the glass and one atom's share of diamond, in the same method. The activation energy of permeation is that of the highest saddle on the lowest chain of hops found that repeats without end, in whichever direction is easiest, from the same zero, and can be negative. That of diffusion is the difference of the two. Both are for a dilute guest that has found the lowest site, with no pores, surfaces or other guests, and none of the three includes vibrations. A chain restores the glass once in each period, so any easier way that leaves it changed, as by trading places with its atoms, is missed. Sites at which the potential shows that the glass has had a fall of its own aren't used. Where DFT still finds that the glass's moves at the site or the saddle lower it without the guest, that energy counts from the lower glass. The guest's own damage can hide such a fall, and none is taken out of the total energies of the chain and the other places. Vibrations are the guest's own, harmonic, with the host held, and at the saddle the two highest count. All three can be real there, since the unstable mode also moves the host. A zero-point term is to be added to its energy. D can be off by several orders of magnitude, and by most when cold. It's the chain's mean squared jump times the quantum harmonic rate from the lowest site over the highest saddle, with no tunnelling, no other sites filled and no other saddles. Its mean over the cells is geometric. A partial volume comes from the rise in pressure and the host's rough bulk modulus, and so does the estimated change at a relaxed volume, which isn't included in any value. Neighbours are at most 15% farther than the nearest atom, or 28% once each distance is divided by the sum of the two covalent radii. atoms_near gives the x, y and z from the guest, in Å, of the atoms within 3.4 Å. Charges are Bader's.", "means_over_the_cells": {"solution_energy_eV": {"r²SCAN": -0.65, "PBEsol": -0.38, "RPBE": -0.39}, "activation_energy_of_permeation_eV": {"r²SCAN": 2.85, "PBEsol": 2.71, "RPBE": 2.71}, "activation_energy_of_diffusion_eV": {"r²SCAN": 3.51, "PBEsol": 3.09, "RPBE": 3.1}, "zero-point_terms_eV": {"r²SCAN": {"activation_energy_of_diffusion": -0.02}}, "log10_of_D_in_m²_per_s": {"25 °C": {"r²SCAN": -65.9, "PBEsol": -58.8, "RPBE": -59.1, "spread": 7.1}, "100 °C": {"r²SCAN": -54.0, "PBEsol": -48.3, "RPBE": -48.5, "spread": 5.6}, "400 °C": {"r²SCAN": -32.9, "PBEsol": -29.8, "RPBE": -29.9, "spread": 3.1}}}, "methods_agree_on_the_sign_of": {"solution_energy": true, "activation_energy_of_permeation": true}, "methods'_spread_as_a_%_of_the_activation_energy_of_diffusion": 12, "by_cell": {"cell 1": {"search": "On the potential, 220 starts, 100 shakes of the lower sites and 781 rough paths gave sites at 146 places over 1 Å apart, and 74 saddles. No saddles were found to join 34 of the paths that were refined, which count by their highest points. In its further search for the lowest site, 1590 starts had the guest in a host atom's place, and that atom in a hole beside it.", "solution_energy_eV": {"r²SCAN": -0.69, "PBEsol": -0.2, "RPBE": -0.41}, "activation_energy_of_permeation_eV": {"r²SCAN": 2.85, "PBEsol": 2.45, "RPBE": 2.61}, "activation_energy_of_diffusion_eV": {"r²SCAN": 3.54, "PBEsol": 2.64, "RPBE": 3.02}, "r²SCAN": {"lowest_site": {"neighbours_Å": "Ti 2.04, Al 2.07, Ti 2.13, Ti 2.14, Ti 2.24, Ti 2.25", "charge_e": -2.25, "cell's_moment_μB": {"with_the_guest": 0.0, "glass_alone": 0.0}, "wavenumbers_per_cm": "457, 536, 659", "partial_volume_Å³": 1.8, "estimated_change_at_a_relaxed_volume_eV": -0.01, "host's_largest_move_Å": "N 2.59", "without_the_guest": "the glass relaxes to another state, at +0.42 eV on the searches' settings", "atoms_near": "Ti -1.41 -1.21 0.84; Al 0.95 1.27 -1.32; Ti -0.99 -0.30 -1.87; Ti 0.94 1.17 1.52; Ti 2.01 -0.98 0.04; Ti -1.53 1.62 0.26; N 0.21 2.78 -0.18; N -2.15 -1.79 -1.01; N 2.80 0.68 1.18; N -2.96 0.13 1.03; N -2.50 1.32 -1.40; Ti 0.48 -1.93 2.50; N -0.28 -3.05 0.99; Ti -0.47 -2.96 -1.16; N 0.89 -0.02 3.24; N 1.60 -2.83 -0.96"}, "highest_saddle": {"neighbours_Å": "N 1.41, N 1.41, Ti 2.08, Ti 2.24, Ti 2.51", "charge_e": 0.2, "cell's_moment_μB": {"with_the_guest": 0.0, "glass_alone": 0.0}, "wavenumbers_per_cm": "427, 792, 903", "partial_volume_Å³": 3.8, "estimated_change_at_a_relaxed_volume_eV": 0.0, "host's_largest_move_Å": "N 1.08", "without_the_guest": "the glass relaxes to another state, at -0.13 eV on the searches' settings", "atoms_near": "N 1.39 0.19 0.12; N -0.43 -0.50 1.25; Ti -1.44 0.51 -1.41; Ti 1.01 -1.96 0.37; Ti -1.83 1.07 1.34; Al 1.51 0.72 2.16; N -1.78 2.30 -0.44; Ti 2.60 1.58 -0.44; N -0.01 -3.12 -0.75; N -0.61 1.44 -2.85; Ti -1.23 -1.51 2.64; N -1.86 -1.39 -2.41; Ti 0.08 -2.10 -2.64"}, "total_energies_over_the_lowest_site's_on_the_searches'_settings_eV": {"an_even_sample_of_the_places": [["1 N, 5 Ti", 1.47], ["1 N, 5 Ti", 2.11], ["1 N, 4 Ti", 2.59], ["1 Al, 1 N, 3 Ti", 3.1], ["1 Al, 1 N, 3 Ti", 3.18], ["3 Al, 1 N, 1 Ti", 3.54], ["2 N, 4 Ti", 3.85], ["2 Al, 1 N, 1 Ti", 4.17], ["1 Al, 1 N, 3 Ti", 4.33], ["2 N, 5 Ti", 5.34]], "one_period_of_the_chain": [{"from": "2 N, 4 Ti", "site_eV": 3.26, "jump_Å": 0.7, "through": "2 N, 3 Ti", "converged_saddle_eV": 3.4}, {"from": "2 N, 2 Ti", "site_eV": 3.02, "jump_Å": 1.2, "through": "1 N, 2 Ti", "top_eV": 3.45}, {"from": "1 N, 3 Ti", "site_eV": 1.9, "jump_Å": 0.3, "through": "1 N, 3 Ti", "top_eV": 1.99}, {"from": "1 N, 4 Ti", "site_eV": 1.71, "jump_Å": 0.7, "through": "1 N, 5 Ti", "top_eV": 1.93}, {"from": "5 Ti", "site_eV": 1.03, "jump_Å": 1.3, "through": "1 Al, 1 N, 4 Ti", "top_eV": 3.43}, {"from": "1 N, 4 Ti", "site_eV": 2.78, "jump_Å": 1.5, "through": "1 N, 3 Ti", "top_eV": 3.31}, {"from": "1 N, 5 Ti", "site_eV": 2.11, "jump_Å": 0.2, "through": "1 N, 4 Ti", "top_eV": 3.27}, {"from": "1 N, 5 Ti", "site_eV": 2.47, "jump_Å": 2.9, "through": "1 Al, 2 N, 4 Ti", "rough_path's_top_eV": 3.43}, {"from": "1 N, 3 Ti", "site_eV": 1.37, "jump_Å": 0.0, "through": "1 N, 3 Ti", "top_eV": 1.55}, {"from": "1 N, 3 Ti", "site_eV": 1.55, "jump_Å": 1.7, "through": "1 N, 5 Ti", "rough_path's_top_eV": 2.27}, {"from": "1 N, 5 Ti", "site_eV": 2.04, "jump_Å": 0.3, "through": "1 N, 4 Ti", "top_eV": 2.63}, {"from": "1 N, 4 Ti", "site_eV": 2.41, "jump_Å": 2.5, "through": "1 N, 3 Ti", "converged_saddle_eV": 3.39}, {"from": "1 Al, 4 Ti", "site_eV": 1.63, "jump_Å": 2.2, "through": "1 Al, 3 Ti", "top_eV": 1.79}, {"from": "1 Al, 4 Ti", "site_eV": 1.16, "jump_Å": 0.7, "through": "1 Al, 4 Ti", "rough_path's_top_eV": 1.62}, {"from": "1 Al, 4 Ti", "site_eV": 1.19, "jump_Å": 2.4, "through": "2 Ti", "rough_path's_top_eV": 3.02}, {"from": "1 N, 5 Ti", "site_eV": 1.47, "jump_Å": 0.8, "saddle": "none on the potential"}]}}}, "cell 2": {"search": "On the potential, 220 starts, 100 shakes of the lower sites and 777 rough paths gave sites at 150 places over 1 Å apart, and 62 saddles. No saddles were found to join 35 of the paths that were refined, which count by their highest points. Of its 255 minima, 3 weren't used, as the glass there had made a move that, on the potential, also lowers it without the guest. In its further search for the lowest site, 1648 starts had the guest in a host atom's place, and that atom in a hole beside it.", "solution_energy_eV": {"r²SCAN": -0.53, "PBEsol": -0.32, "RPBE": -0.25}, "activation_energy_of_permeation_eV": {"r²SCAN": 3.13, "PBEsol": 3.11, "RPBE": 2.97}, "activation_energy_of_diffusion_eV": {"r²SCAN": 3.66, "PBEsol": 3.43, "RPBE": 3.22}, "r²SCAN": {"lowest_site": {"neighbours_Å": "Al 1.91, Ti 2.04, Ti 2.07, Ti 2.14, Ti 2.32", "charge_e": -2.14, "cell's_moment_μB": {"with_the_guest": 1.37, "glass_alone": 2.05}, "wavenumbers_per_cm": "339, 665, 718", "partial_volume_Å³": 7.0, "estimated_change_at_a_relaxed_volume_eV": -0.02, "host's_largest_move_Å": "N 2.35", "without_the_guest": "the glass relaxes to another state, at +0.17 eV on the searches' settings", "atoms_near": "Al -0.82 -1.58 -0.71; Ti 1.54 -0.67 1.15; Ti -1.87 0.87 -0.20; Ti 0.87 1.95 -0.13; Ti 0.23 0.29 -2.29; N -0.74 2.07 -1.57; N 2.63 0.76 0.13; N -1.05 2.63 0.90; N -2.75 -1.05 -0.49; N 0.52 -1.93 2.46; Ti -0.22 1.93 2.58; N -0.40 -2.00 -2.54; N 1.75 1.81 -2.14; N -1.23 -3.10 0.18; Al -1.19 -2.50 1.93; N 2.64 -2.09 0.43"}, "highest_saddle": {"neighbours_Å": "N 1.81, Ti 2.00, Ti 2.02, Ti 2.06, Ti 2.19, Ti 2.24", "charge_e": -1.24, "cell's_moment_μB": {"with_the_guest": 0.71, "glass_alone": 2.05}, "wavenumbers_per_cm": "306i, 633, 753", "partial_volume_Å³": 5.1, "estimated_change_at_a_relaxed_volume_eV": -0.01, "host's_largest_move_Å": "N 1.40", "without_the_guest": "the glass relaxes back", "atoms_near": "N 0.60 -1.05 1.35; Ti -1.26 1.55 0.15; Ti 1.02 -1.56 -0.80; Ti -1.46 -1.44 0.22; Ti 1.05 1.04 -1.62; Ti 1.56 1.18 1.10; N 0.21 -0.71 -2.39; N -2.29 0.20 1.31; N 0.37 2.70 -0.32; N 2.68 0.35 -0.54; N -0.08 1.84 2.26; Ti -1.65 0.05 -2.43; N -0.25 -3.11 -0.70; N -2.91 1.12 -1.07; N -2.44 -1.62 -1.52"}, "total_energies_over_the_lowest_site's_on_the_searches'_settings_eV": {"an_even_sample_of_the_places": [["1 Al, 4 Ti", 1.37], ["1 Al, 1 N, 3 Ti", 2.43], ["1 Al, 1 N, 4 Ti", 2.49], ["2 N, 3 Ti", 3.08], ["1 N, 5 Ti", 3.06], ["1 Al, 1 N, 4 Ti", 3.65], ["1 Al, 2 N, 2 Ti", 3.6], ["1 N, 4 Ti", 3.99], ["3 Al, 1 N, 2 Ti", 4.61], ["2 N, 2 Ti", 4.98]], "one_period_of_the_chain": [{"from": "1 N, 3 Ti", "site_eV": 2.89, "jump_Å": 2.6, "through": "1 N, 5 Ti", "converged_saddle_eV": 3.73}, {"from": "1 N, 5 Ti", "site_eV": 1.89, "jump_Å": 0.4, "through": "1 N, 5 Ti", "top_eV": 3.2}, {"from": "1 N, 5 Ti", "site_eV": 3.09, "jump_Å": 1.1, "through": "1 N, 4 Ti", "top_eV": 3.78}, {"from": "1 N, 3 Ti", "site_eV": 2.2, "jump_Å": 1.8, "through": "1 N, 3 Ti", "top_eV": 3.28}, {"from": "1 Al, 4 Ti", "site_eV": 1.37, "jump_Å": 2.0, "through": "1 Al, 3 Ti", "top_eV": 3.37}, {"from": "1 Al, 3 Ti", "site_eV": 3.36, "jump_Å": 0.6, "through": "1 Al, 3 Ti", "top_eV": 3.32}, {"from": "4 Ti", "site_eV": 3.0, "jump_Å": 2.0, "through": "4 Ti", "top_eV": 3.13}, {"from": "5 Ti", "site_eV": 2.15, "jump_Å": 0.7, "saddle": "none on the potential"}, {"from": "4 Ti", "site_eV": 2.41, "jump_Å": 1.4, "through": "1 N, 5 Ti", "rough_path's_top_eV": 3.55}, {"from": "1 N, 5 Ti", "site_eV": 2.45, "jump_Å": 1.1, "through": "1 N, 4 Ti", "top_eV": 2.55}, {"from": "1 N, 5 Ti", "site_eV": 2.6, "jump_Å": 0.5, "through": "1 N, 5 Ti", "top_eV": 2.75}, {"from": "5 Ti", "site_eV": 1.64, "jump_Å": 1.1, "through": "3 Ti", "top_eV": 3.01}, {"from": "1 Al, 3 Ti", "site_eV": 3.15, "jump_Å": 1.1, "through": "1 Al, 1 N, 3 Ti", "top_eV": 3.55}, {"from": "1 Al, 1 N, 3 Ti", "site_eV": 3.03, "jump_Å": 1.7, "through": "1 N, 2 Ti", "top_eV": 3.62}, {"from": "1 N, 4 Ti", "site_eV": 2.06, "jump_Å": 2.6, "through": "1 N, 4 Ti", "rough_path's_top_eV": 3.8}, {"from": "4 Ti", "site_eV": 2.57, "jump_Å": 0.4, "saddle": "none on the potential"}, {"from": "4 Ti", "site_eV": 2.51, "jump_Å": 2.0, "through": "1 N, 5 Ti", "rough_path's_top_eV": 2.59}, {"from": "1 N, 4 Ti", "site_eV": 1.62, "jump_Å": 0.0, "saddle": "none on the potential"}, {"from": "1 N, 4 Ti", "site_eV": 1.61, "jump_Å": 0.1, "through": "1 N, 4 Ti", "top_eV": 2.16}, {"from": "1 N, 4 Ti", "site_eV": 1.68, "jump_Å": 1.7, "through": "2 N, 4 Ti", "rough_path's_top_eV": 3.84}, {"from": "1 N, 4 Ti", "site_eV": 3.16, "jump_Å": 1.8, "through": "1 N, 4 Ti", "rough_path's_top_eV": 3.34}, {"from": "1 N, 3 Ti", "site_eV": 2.52, "jump_Å": 0.2, "through": "1 N, 3 Ti", "top_eV": 2.55}, {"from": "1 N, 3 Ti", "site_eV": 2.63, "jump_Å": 0.5, "through": "1 N, 4 Ti", "top_eV": 2.93}, {"from": "1 N, 5 Ti", "site_eV": 2.94, "jump_Å": 0.5, "through": "1 N, 5 Ti", "top_eV": 3.11}]}}}, "cell 3": {"search": "On the potential, 220 starts, 100 shakes of the lower sites and 811 rough paths gave sites at 144 places over 1 Å apart, and 37 saddles. No saddles were found to join 22 of the paths that were refined, which count by their highest points. In its further search for the lowest site, 1585 starts had the guest in a host atom's place, and that atom in a hole beside it.", "solution_energy_eV": {"r²SCAN": -0.73, "PBEsol": -0.63, "RPBE": -0.53}, "activation_energy_of_permeation_eV": {"r²SCAN": 2.58, "PBEsol": 2.57, "RPBE": 2.54}, "activation_energy_of_diffusion_eV": {"r²SCAN": 3.32, "PBEsol": 3.2, "RPBE": 3.07}, "r²SCAN": {"lowest_site": {"neighbours_Å": "Ti 1.95, Al 1.97, Ti 2.08, Ti 2.22, Ti 2.32, Ti 2.48", "charge_e": -2.12, "cell's_moment_μB": {"with_the_guest": 2.71, "glass_alone": 1.96}, "wavenumbers_per_cm": "407, 516, 777", "partial_volume_Å³": 4.6, "estimated_change_at_a_relaxed_volume_eV": -0.02, "host's_largest_move_Å": "Ti 1.22", "without_the_guest": "the glass relaxes to another state, at -0.09 eV on the searches' settings", "atoms_near": "Ti -0.83 -1.63 0.68; Al 0.88 1.75 0.20; Ti -1.83 0.64 -0.75; Ti 0.53 0.33 -2.13; Ti 2.16 -0.84 0.17; Ti -1.07 0.85 2.07; N 1.00 -2.12 1.56; N -2.67 -1.24 -0.35; N 1.38 2.06 -1.63; N 0.34 2.34 1.89; N 2.69 1.30 0.58; N -2.53 1.50 0.91; N 2.48 -0.51 -1.76; N -1.84 -0.93 2.43; N -1.35 1.70 -2.43"}, "highest_saddle": {"neighbours_Å": "N 1.90, Ti 1.94, Ti 2.15, Ti 2.19", "charge_e": -1.25, "cell's_moment_μB": {"with_the_guest": 2.42, "glass_alone": 1.63}, "wavenumbers_per_cm": "172i, 395, 704", "partial_volume_Å³": 3.9, "estimated_change_at_a_relaxed_volume_eV": -0.01, "host's_largest_move_Å": "Ti 0.21", "without_the_guest": "the glass relaxes back", "atoms_near": "N 0.07 1.90 0.06; Ti 1.83 0.43 0.47; Ti -1.20 1.21 -1.30; Ti -0.96 1.05 1.66; Al -1.96 -1.32 0.61; N -0.87 -2.43 -0.39; Ti -0.50 -1.48 -2.10; N -2.64 0.21 -0.10; Al 0.77 -2.50 0.62; N -0.01 0.31 -2.75; N -1.44 -0.97 2.37; N 2.49 0.88 -1.43"}, "total_energies_over_the_lowest_site's_on_the_searches'_settings_eV": {"an_even_sample_of_the_places": [["4 Ti", 2.18], ["1 N, 5 Ti", 2.21], ["1 N, 5 Ti", 2.56], ["1 Al, 1 N, 3 Ti", 3.55], ["1 Al, 1 N, 3 Ti", 3.12], ["1 Al, 1 N, 3 Ti", 3.63], ["1 Al, 1 N, 4 Ti", 3.77], ["1 Al, 1 N, 3 Ti", 4.27], ["1 Al, 2 N, 1 Ti", 4.11], ["1 N, 2 Ti", 5.05]], "one_period_of_the_chain": [{"from": "1 N, 3 Ti", "site_eV": 2.82, "jump_Å": 2.2, "through": "1 N, 4 Ti", "converged_saddle_eV": 3.39}, {"from": "1 N, 3 Ti", "site_eV": 3.32, "jump_Å": 0.2, "through": "1 N, 3 Ti", "top_eV": 3.16}, {"from": "1 N, 3 Ti", "site_eV": 3.09, "jump_Å": 1.1, "through": "1 N, 3 Ti", "top_eV": 3.17}, {"from": "1 N, 4 Ti", "site_eV": 2.73, "jump_Å": 1.5, "through": "1 N, 4 Ti", "top_eV": 3.22}, {"from": "1 N, 5 Ti", "site_eV": 2.56, "jump_Å": 1.0, "through": "1 N, 4 Ti", "top_eV": 2.91}, {"from": "1 N, 5 Ti", "site_eV": 2.21, "jump_Å": 2.5, "through": "1 N, 6 Ti", "rough_path's_top_eV": 2.92}, {"from": "5 Ti", "site_eV": 1.32, "jump_Å": 1.5, "through": "4 Ti", "top_eV": 2.62}, {"from": "5 Ti", "site_eV": 1.67, "jump_Å": 0.0, "saddle": "none on the potential"}, {"from": "5 Ti", "site_eV": 1.5, "jump_Å": 1.9, "through": "3 Ti", "top_eV": 2.2}, {"from": "1 Al, 3 Ti", "site_eV": 1.19, "jump_Å": 1.1, "through": "1 Al, 4 Ti", "top_eV": 1.82}, {"from": "1 Al, 4 Ti", "site_eV": 1.83, "jump_Å": 2.6, "through": "1 Al, 1 Ti", "rough_path's_top_eV": 2.87}, {"from": "1 Al, 3 Ti", "site_eV": 0.92, "jump_Å": 1.1, "through": "1 Al, 2 Ti", "top_eV": 1.06}, {"from": "1 Al, 3 Ti", "site_eV": 0.82, "jump_Å": 0.9, "through": "1 Al, 1 N, 3 Ti", "top_eV": 2.24}, {"from": "1 Al, 1 N, 3 Ti", "site_eV": 2.14, "jump_Å": 2.9, "through": "1 N, 4 Ti", "rough_path's_top_eV": 3.23}, {"from": "1 N, 4 Ti", "site_eV": 2.8, "jump_Å": 0.1, "through": "1 N, 4 Ti", "top_eV": 2.71}, {"from": "1 N, 4 Ti", "jump_Å": 0.1, "through": "1 N, 4 Ti", "top_eV": 2.62}, {"from": "1 N, 4 Ti", "jump_Å": 1.1, "through": "1 N, 3 Ti", "top_eV": 2.87}]}}}}, "doubts": ["Some of these results are doubtful; see the notes after them."], "notes_on_the_results": {"doubts": ["In cell 1, some or all of the glass's moves at the highest saddle lead, without the guest, to a state 0.14 eV lower in r²SCAN. That energy counts from the lower glass, and the values that rest on it are unsure by as much.", "In cell 1, at the lowest site one of the host's N atoms has moved 2.6 Å, to another place. The search can miss lower sites of that sort, and the way to this one wasn't calculated.", "In cell 1, the motion across the highest saddle is chiefly that of the host's atoms, so the guest's own vibrations give a poor prefactor.", "In cell 2, at the lowest site one of the host's N atoms has moved 2.3 Å, to another place. The search can miss lower sites of that sort, and the way to this one wasn't calculated.", "In cell 3, some or all of the glass's moves at the lowest site lead, without the guest, to a state 0.06 eV lower in r²SCAN. That energy counts from the lower glass, and the values that rest on it are unsure by as much."]}, "run_times": ["r²SCAN relaxation of the glass alone, in VASP, 3 runs (120 atoms): 583 to 7,704 s each on 16 vCPUs (AMD EPYC, Intel Xeon).", "a map of the guest's sites and hops on the learned potential PET-MAD-S 1.6, 3 runs (121 atoms): 7,657 to 14,162 s each on 32 vCPUs (AMD EPYC, Intel Xeon).", "r²SCAN single points, relaxations and vibrations at the guest's sites, in VASP, 6 runs (121 atoms): 1,865 to 3,973 s each on 32 vCPUs (AMD EPYC, Intel Xeon).", "final r²SCAN single point without spin, in VASP, 14 runs (120 to 121 atoms): 786 to 1,501 s each on 32 vCPUs (AMD EPYC, Intel Xeon).", "final r²SCAN single point with spin, in VASP, 10 runs (120 to 121 atoms): 1,710 to 2,820 s each on 32 vCPUs (AMD EPYC, Intel Xeon).", "r²SCAN single points with and without spin, in VASP, 11 runs (120 to 121 atoms): 428 to 1,066 s each on 16 vCPUs (AMD EPYC, Intel Xeon).", "final PBEsol single point without spin, in VASP, 14 runs (120 to 121 atoms): 254 to 520 s each on 32 vCPUs (AMD EPYC, Intel Xeon).", "final RPBE single point without spin, in VASP, 14 runs (120 to 121 atoms): 294 to 805 s each on 32 vCPUs (AMD EPYC, Intel Xeon).", "r²SCAN relaxation of the glass with its guest taken out, in VASP, 19 runs (120 atoms): 521 to 3,456 s each on 16 vCPUs (AMD EPYC, Intel Xeon).", "r²SCAN single points, saddles and vibrations along the guest's chains of hops, in VASP, 3 runs (121 atoms): 15,294 to 47,565 s each on 32 vCPUs (AMD EPYC, Intel Xeon).", "the guest in the host's atoms' places, on the learned potential PET-MAD-S 1.6, 3 runs (121 atoms): 2,008 to 2,543 s each on 32 vCPUs (AMD EPYC, Intel Xeon).", "r²SCAN single points of the guest's gas or crystal, in VASP (2 atoms): 66 s on 16 vCPUs (AMD EPYC).", "PBEsol single points of the guest's gas or crystal, in VASP (2 atoms): 42 s on 16 vCPUs (AMD EPYC).", "RPBE single points of the guest's gas or crystal, in VASP (2 atoms): 51 s on 16 vCPUs (AMD EPYC)."]}